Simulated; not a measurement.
{"formula": "C15H14FNO4", "space_group": "Pc", "property": "relaxed structure and formation energy", "method": {"name": "r²SCAN+rVV10", "program": "dft", "known_error": "On molecular and organic crystals with hydrogen in our tests, none with a Hubbard U, it put 14 formation energies 0.1 eV per atom below their measured enthalpies, and made volumes 5% too small, on average. Its competing phases and elements may have used any of our builds. Put on one zero, their energies agreed within 0.13 meV per atom in nine of ten, but about one magnetic run in fifty ended in another state."}, "notes": ["The hull is built from a list of measured and predicted phases of these elements, in the same method. Most of those were relaxed by a learned potential and then loosely by DFT, which in a few left the potential's cell as it was.", "The formation energy leaves out zero-point energy, which matters with so much hydrogen.", "The cohesive energy is relative to free atoms, and not to free molecules.", "An organic compound can lie far above the hull and still keep, since its bonds change only over high barriers.", "The groups are judged by their atoms' distances, and leave out bonds to metals.", "A label such as C1 counts that element's sites, in the structure's order.", "The formation energy is relative to graphite, H₂ molecules, O₂ molecules, N₂ molecules and F₂ molecules.", "Our list of phases has no other structure of this formula, so none was compared.", "In a crystal of molecules, the gap in r²SCAN+rVV10 was typically 35 to 45% narrower than by G₀W₀ in our tests."], "values": {"formation_energy_eV_per_atom": -0.304, "energy_above_hull_meV_per_atom": 246, "cohesive_energy_eV_per_atom": 5.03, "band_gap_eV": 4.24, "gap_is_direct": true, "least_direct_gap_eV": 4.24, "density_g_per_cm3": 1.54, "volume_Å3_per_atom": 8.95, "magnetic_order": "none", "covalent_groups_of_non_metals_per_formula_unit": {"C15H14FNO4": 1}, "dimensions_of_bonding": 0, "is_polar": true, "nearest_neighbours_Å": {"C–H": 1.08, "C–O": 1.21, "C–N": 1.38, "C–C": 1.39, "C–F": 1.39}, "neighbours": {"C1, C2, C3, C4 and C15": "1 H at 1.08 to 1.09 Å and 2 C at 1.39 Å (C–C–C 120 to 121°)", "C5": "3 H at 1.09 Å and 1 O at 1.45 Å", "C6": "2 O at 1.21 and 1.33 Å (125° apart) and 1 C at 1.52 Å", "C7": "1 F at 1.39 Å and 3 C (1 at 1.52, 1 at 1.54 and 1 at 1.56 Å)", "C8": "2 H at 1.08 and 1.09 Å (110° apart) and 2 C at 1.54 and 1.56 Å (C–C–C 90°)", "C9 and C10": "1 H at 1.08 to 1.09 Å and 3 C at 1.50 to 1.56 Å", "C11 and C12": "1 O at 1.21 Å, 1 N at 1.38 to 1.39 Å and 1 C at 1.50 to 1.51 Å", "C13": "2 H at 1.09 Å (108° apart), 1 N at 1.45 Å and 1 C at 1.51 Å (N–C–C 113°)", "C14": "3 C (2 at 1.39 and 1 at 1.51 Å)", "H1, H2, H3, H4, H5, H6, H7, H8, H9, H10, H11, H12, H13 and H14": "1 C at 1.08 to 1.09 Å", "O1, O3 and O4": "1 C at 1.21 Å", "O2": "2 C at 1.33 and 1.45 Å (115° apart)", "N": "3 C (1 at 1.38, 1 at 1.39 and 1 at 1.45 Å)", "F": "1 C at 1.39 Å"}, "lowest_mixture_of_other_formulas": [{"formula": "C", "share_of_atoms": 0.414}, {"formula": "H2O", "space_group": "R-3", "share_of_atoms": 0.343, "formation_energy_eV_per_atom": -1.067, "structure_is_from": "the Materials Project"}, {"formula": "NH4F", "space_group": "P-43m", "share_of_atoms": 0.171, "formation_energy_eV_per_atom": -0.962, "structure_is_from": "our own calculations"}, {"formula": "CH4", "space_group": "I-43m", "share_of_atoms": 0.071, "formation_energy_eV_per_atom": -0.258, "structure_is_from": "the Materials Project"}], "energy_above_that_mixture_meV_per_atom": 246}, "structure": {"cell": {"a": 13.035, "b": 5.81, "c": 8.44, "beta": 101.31}, "sites": [["C", "2a", 0, -0.0045, 0], ["C", "2a", 0.0191, 0.4192, 0.1547], ["C", "2a", 0.0852, 0.0389, 0.1234], ["C", "2a", 0.0951, 0.251, 0.201], ["C", "2a", 0.2696, 0.3583, 0.9865], ["C", "2a", 0.3791, 0.1251, 0.8657], ["C", "2a", 0.4781, 0.1224, 0.7964], ["C", "2a", 0.4954, 0.3159, 0.68], ["C", "2a", 0.5757, 0.2078, 0.9201], ["C", "2a", 0.5835, 0.418, 0.8133], ["C", "2a", 0.6743, 0.0726, 0.9179], ["C", "2a", 0.6906, 0.4055, 0.7723], ["C", "2a", 0.837, 0.1179, 0.8096], ["C", "2a", 0.9246, 0.1645, 0.9511], ["C", "2a", 0.9344, 0.3766, 0.0298], ["H", "2a", 0.0252, 0.4165, 0.7169], ["H", "2a", 0.1444, 0.0925, 0.6589], ["H", "2a", 0.1613, 0.2819, 0.2981], ["H", "2a", 0.1983, 0.2832, 0.917], ["H", "2a", 0.2602, 0.5417, 0.0044], ["H", "2a", 0.2912, 0.2689, 0.1017], ["H", "2a", 0.4289, 0.4274, 0.6389], ["H", "2a", 0.524, 0.2467, 0.5766], ["H", "2a", 0.5658, 0.231, 0.0439], ["H", "2a", 0.568, 0.4133, 0.358], ["H", "2a", 0.8298, 0.0662, 0.2838], ["H", "2a", 0.8508, 0.2056, 0.7013], ["H", "2a", 0.8751, 0.5079, -0.0054], ["H", "2a", 0.992, 0.17, 0.4397], ["O", "2a", 0.3328, 0.0458, 0.3932], ["O", "2a", 0.354, 0.3396, 0.8984], ["O", "2a", 0.6965, 0.1152, 0.4774], ["O", "2a", 0.7315, 0.4581, 0.1957], ["N", "2a", 0.7361, 0.1994, 0.8348], ["F", "2a", 0.4866, 0.0975, 0.2368]], "relaxed_in": "r²SCAN+rVV10", "before_relaxation": {"source": "a measured one from the Crystallography Open Database", "space_group": "Pc", "cell": {"a": 13.46, "b": 5.969, "c": 8.788, "beta": 101.72}, "sites": [["C", "2a", 0, 0.0026, 0], ["C", "2a", 0.0206, 0.3996, 0.158], ["C", "2a", 0.0835, 0.0442, 0.1162], ["C", "2a", 0.0946, 0.2439, 0.1925], ["C", "2a", 0.2822, 0.3443, 0.9792], ["C", "2a", 0.3929, 0.1273, 0.8661], ["C", "2a", 0.4929, 0.1353, 0.8074], ["C", "2a", 0.5072, 0.3267, 0.6997], ["C", "2a", 0.5852, 0.2178, 0.929], ["C", "2a", 0.5944, 0.4216, 0.8272], ["C", "2a", 0.6807, 0.0866, 0.9321], ["C", "2a", 0.6968, 0.4021, 0.7876], ["C", "2a", 0.8377, 0.12, 0.8256], ["C", "2a", 0.925, 0.1632, 0.9598], ["C", "2a", 0.9372, 0.3621, 0.0409], ["H", "2a", 0.026, 0.4669, 0.7137], ["H", "2a", 0.133, 0.0657, 0.6428], ["H", "2a", 0.1525, 0.2728, 0.2676], ["H", "2a", 0.2235, 0.2928, 0.9063], ["H", "2a", 0.2721, 0.497, 0.0069], ["H", "2a", 0.2923, 0.2524, 0.0707], ["H", "2a", 0.4489, 0.4254, 0.6743], ["H", "2a", 0.5292, 0.2784, 0.6065], ["H", "2a", 0.5708, 0.2527, 0.0314], ["H", "2a", 0.5801, 0.4338, 0.3711], ["H", "2a", 0.832, 0.0401, 0.3069], ["H", "2a", 0.8524, 0.1899, 0.733], ["H", "2a", 0.8882, 0.4734, 0.016], ["H", "2a", 0.9941, 0.1342, 0.4483], ["O", "2a", 0.3463, 0.0372, 0.3749], ["O", "2a", 0.3705, 0.3302, 0.9092], ["O", "2a", 0.7019, 0.094, 0.4926], ["O", "2a", 0.7361, 0.469, 0.211], ["N", "2a", 0.741, 0.2042, 0.8515], ["F", "2a", 0.5043, 0.0743, 0.2476]]}}, "measured": ["Measured at an unlisted temperature: a = 13.460 Å, b = 5.969 Å, c = 8.788 Å and β = 101.72° (Skalenko et al., The Journal of organic chemistry, 2018; COD 4035842). The relaxed volume is 9.3% smaller. In the measured cell, the relaxed fractional coordinates put every atom but H within 0.26 Å of its measured place, and every H within 0.36 Å. A measured place of H is often rough, above all where it was found with X-rays, which hardly see H and put it too near the atom that it is bonded to."], "notes_on_the_results": {"notes": ["DFT reaches this structure both by itself and after a learned potential has taken the relaxation's first steps. No distortion of lower symmetry was looked for, except any that an order of spins or orbitals brings, so the crystal may be unstable against one.", "Its volume ends 9% smaller than in the measured structure from which it began. The calculation leaves out thermal and zero-point expansion.", "The strongest bonds, judged by their lengths, form separate C₁₅H₁₄O₄NF groups, and the shortest contact between those is H–H at 2.21 Å. Between atoms other than H it is O–N at 3.00 Å.", "The NH₄F in the mixture lies 11 meV per atom below a measured form, which is in space group P6_3mc (COD 2107259).", "No moments survive from a start with parallel spins.", "The band gap is direct, at Γ."]}, "run_times": {"relaxation_and_ground_state": ["The learned potential PET-MAD, first guess at the structure, which DFT may not use (70 atoms): 34 s on 4 vCPUs (Intel Xeon).", "r²SCAN+rVV10 single point, 2 runs (70 atoms, 18 k-points, spin-polarised): 27 to 66 s each on 16 vCPUs (Intel Xeon).", "r²SCAN+rVV10 relaxation, 3 runs (70 atoms): from 56 s (18 k-points, 15 steps) to 1.9 min (12 k-points, 13 steps) on 16 vCPUs, summing to 4.1 min.", "r²SCAN+rVV10 single point with band energies, 2 runs (70 atoms, 18 k-points): 16 s (bands at 5 k-points) and 30 s (bands at 42 k-points) on 16 vCPUs.", "Together these used 1.8 vCPU-hours."]}}